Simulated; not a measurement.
{"formula": "Na2Ag2NiCl6", "space_group": "C2/m", "property": "effective masses", "method": {"name": "r²SCAN+U+rVV10 without spin–orbit coupling or phonons, as the bare bands' conductivity masses, averaged over each edge's carriers at 300 K", "program": "The DFT code and BoltzTraP2 26.3.1"}, "notes": ["A carrier's mass is the harmonic mean over directions.", "The distance to the next band is the least at one k-point, among the states within 0.1 eV of the edge.", "The moments are held in their order, which a real crystal may have lost at 300 K. Another order, even of nearly the same energy, can halve or double a heavy mass.", "Values are capped at 50 mₑ. A heavier mass is only rough, and the interpolation's noise can make it far too light.", "These masses can depend strongly on the U, and with the same U two codes differed by a quarter in one of our tests. Real carriers in such a crystal may hop as small polarons, which are left out.", "The remaining notes are on the crystal's structure and ground state.", "In our tests on five chlorides and bromides, the gap in r²SCAN with a U was up to 1.5 eV too narrow.", "r²SCAN+U+rVV10 can choose the wrong magnetic order, or give one to a crystal that really has none."], "caution": "Some of these results are doubtful; see the notes after them.", "structure": {"cell": {"a": 6.714, "b": 11.36, "c": 6.539, "beta": 109.95}, "sites": [["Na", "4g", 0, 0.335, 0], ["Ag", "4h", 0, 0.1788, 0.5], ["Ni", "2a", 0, 0, 0], ["Cl", "4i", 0.2171, 0, 0.777], ["Cl", "8j", 0.2278, 0.1527, 0.2373]], "relaxed_in": "r²SCAN+U+rVV10 (U = 2.4 eV on Ni)", "starting_structure": "a calculated one from the Alexandria database"}, "values": {"electron_mass_mₑ": 26, "electron_masses_by_direction_mₑ": {"along b": 12, "at 2° from [101]": 34, "at 4° from [10−1]": "over 50"}, "electron_density_of_states_mass_mₑ": 18, "effective_density_of_conduction_states_at_300_K_per_cm3": 1.8e+21, "distance_to_the_next_conduction_band_of_its_spin_eV": 0.09, "hole_mass_mₑ": 3.5, "hole_masses_by_direction_mₑ": {"at 7° from the normal to the ab plane": 2.1, "along b": 3.8, "at 7° from a": 9.7}, "hole_density_of_states_mass_mₑ": 6.2, "effective_density_of_valence_states_at_300_K_per_cm3": 3.9e+20, "distance_to_the_next_valence_band_of_its_spin_eV": 0.0}, "ground_state": {"method": "r²SCAN+U+rVV10", "program": "dft", "energy_above_hull_meV_per_atom": 40, "magnetic_order": "antiferromagnetic"}, "notes_on_the_results": {"notes": ["Electrons: 12.0 mₑ along b, 34.3 at 2° from [101] and 250 at 4° from [10−1], with a harmonic mean of 25.8. Their density-of-states mass, with all bands and valleys, is 17.6 mₑ. At the edge's own wavevector, the next band of its spin lies 0.17 eV higher. Among the states within 0.1 eV of the edge, that vertical distance falls to about 0.09 eV.", "The magnetic cell is twice as large as the crystal's primitive cell. That folds the bands, so the next band can be the same one, brought from another wavevector.", "The remaining notes are on the crystal's structure and ground state.", "The crystal's relaxation moved far from the starting structure."], "on_the_method": {"known_error": "We have no test on magnets or on bands as narrow as its electrons' and holes', whose masses depend strongly on the functional and the U, and whose real carriers often hop as small polarons."}}, "run_times": {"this_property": ["r²SCAN+U+rVV10 single point with band energies, 7 runs (22 atoms, 96 k-points, spin-polarised): from 37 s (bands at 1 k-point) to 3.7 min (bands at 269 k-points) on 16 vCPUs (Intel Xeon), summing to 15 min.", "BoltzTraP2, band interpolation and Boltzmann transport (22 atoms, 16 bands, 575 irreducible k-points): 35 s on 4 vCPUs (AMD EPYC).", "Together these used 4.1 vCPU-hours."]}}